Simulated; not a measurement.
{"formula": "ScHfRuZn", "space_group": "P4mm", "property": "relaxed structure and formation energy", "method": {"name": "r²SCAN", "program": "dft", "known_error": "On alloys and other crystals with few anions or none in our tests, it missed measured formation enthalpies by 0.05 eV per atom and volumes by 1.5% on average. Its competing phases and elements may have used any of our builds. Put on one zero, their energies agreed within 0.13 meV per atom in nine of ten, but about one magnetic run in fifty ended in another state."}, "notes": ["A learned potential took the relaxation's first steps, and DFT finished it. No distortion of lower symmetry was looked for, except any that an order of spins or orbitals brings, so the crystal may be unstable against one.", "The values with spin–orbit coupling rest on a further run, with no atom moved. All the others leave it out.", "The hull is built from a list of measured and predicted phases of these elements, in the same method. Most of those were relaxed by a learned potential and then loosely by DFT, which in a few left the potential's cell as it was.", "In our tests the cohesive energies of 22 transition metals missed by 0.4 eV per atom on average, and a compound carries its elements' errors in proportion.", "The states at the Fermi level are averaged over about 0.1 eV.", "Our list of phases has no other structure of this formula, so none was compared."], "structure": {"cell": {"a": 3.255, "c": 6.608}, "sites": [["Sc", "1a", 0, 0, 0], ["Hf", "1a", 0, 0, 0.4776], ["Ru", "1b", 0.5, 0.5, 0.2521], ["Zn", "1b", 0.5, 0.5, 0.7396]], "relaxed_in": "r²SCAN", "before_relaxation": {"source": "a calculated one from the Alexandria database", "space_group": "P4mm", "cell": {"a": 3.268, "c": 6.645}, "sites": [["Sc", "1a", 0, 0, 0], ["Hf", "1a", 0, 0, 0.4785], ["Ru", "1b", 0.5, 0.5, 0.252], ["Zn", "1b", 0.5, 0.5, 0.7406]]}}, "values": {"formation_energy_eV_per_atom": -0.561, "energy_above_hull_meV_per_atom": 74, "cohesive_energy_eV_per_atom": 5.1, "band_gap_eV": 0.0, "states_at_fermi_level_per_eV_per_atom": 0.44, "unenhanced_sommerfeld_coefficient_mJ_per_K2_per_mol_of_atoms": 1.04, "density_g_per_cm3": 9.25, "volume_Å3_per_atom": 17.5, "magnetic_order": "none", "formation_energy_with_spin_orbit_eV_per_atom": -0.564, "band_gap_with_spin_orbit_eV": 0.0, "states_at_fermi_level_with_spin_orbit_per_eV_per_atom": 0.44, "dimensions_of_bonding": 3, "is_polar": true, "nearest_neighbours_Å": {"Hf–Ru": 2.74, "Sc–Ru": 2.84, "Sc–Zn": 2.87}, "neighbours": {"Sc": "4 Ru at 2.84 Å, 4 Zn at 2.87 Å, 2 Hf at 3.16 and 3.45 Å and 4 Sc at 3.25 Å", "Hf": "4 Ru at 2.74 Å, 4 Zn at 2.88 Å, 2 Sc at 3.16 and 3.45 Å and 4 Hf at 3.25 Å", "Ru": "4 Hf at 2.74 Å, 4 Sc at 2.84 Å, 1 Zn at 3.22 Å and 4 Ru at 3.25 Å", "Zn": "4 Sc at 2.87 Å, 4 Hf at 2.88 Å, 1 Ru at 3.22 Å and 4 Zn at 3.25 Å"}, "lowest_mixture_of_other_formulas": [{"formula": "HfRu", "space_group": "Pm-3m", "share_of_atoms": 0.5, "formation_energy_eV_per_atom": -0.864, "structure_is_from": "the Materials Project"}, {"formula": "ScZn", "space_group": "Pm-3m", "share_of_atoms": 0.5, "formation_energy_eV_per_atom": -0.407, "structure_is_from": "the Materials Project"}], "energy_above_that_mixture_meV_per_atom": 74}, "notes_on_the_results": {"notes": ["The formation energy is relative to hcp Sc (ferromagnetic in r²SCAN, unlike the real metal; the moments lower that metal by about 40 meV per Sc atom), hcp Hf, hcp Ru and hcp Zn.", "No lower state came from starting with parallel or opposed spins."]}, "run_times": {"relaxation_and_ground_state": ["The learned potential PET-MAD, first guess at the structure, which DFT may not use (4 atoms): 10 s on 4 vCPUs (Intel Xeon).", "r²SCAN single point, 10 runs: from 8 s (4 atoms, 128 k-points, spin-polarised) to 50 s (8 atoms, 256 k-points, spin-polarised, light settings) on 4 vCPUs (Intel Xeon), summing to 4.4 min.", "r²SCAN relaxation (4 atoms, 512 k-points, 5 steps): 20 s on 4 vCPUs (Intel Xeon).", "r²SCAN relaxation (4 atoms, 2,800 k-points, 6 steps): 14 s on 16 vCPUs (Intel Xeon).", "r²SCAN single point with band energies (4 atoms, 576 k-points, bands at 269 k-points): 26 s on 4 vCPUs (Intel Xeon).", "r²SCAN single point with density of states (4 atoms, 2,000 k-points): 17 s on 4 vCPUs (AMD EPYC).", "r²SCAN+SOC single point with density of states (4 atoms, 2,000 k-points): 19 s on 16 vCPUs (AMD EPYC).", "Together these used 31 vCPU-minutes."]}}